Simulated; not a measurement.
{"formula": "Sr2NiMoO6", "space_group": "I4/m", "property": "dielectric response", "method": {"name": "PBEsol+U (U = 4.38 eV on Mo and 6.2 eV on Ni) perturbation theory, at 0 K, in its magnetic order and averaged over that order's domains", "program": "dft", "known_error": "In our tests of PBEsol on magnetic insulators, nearly all with a U, the electronic permittivity was typically 17% above the measured one (17 crystals, whose mean errors ran from 5 to 40%), and the static one typically 15% off, mostly too high, and at worst by about 43% (19, many measured at room temperature)."}, "notes": ["The indices and the reflectance, at normal incidence, hold well below the gap and above the vibrations, and the polarisability is by Clausius and Mossotti's relation. A single permittivity is a mean over directions, and the single index and the reflectance follow from the mean electronic permittivity. The principal indices are listed lowest first, and the birefringence is their spread.", "Tensors have x along a and y in the plane of a and b, and a Born tensor is that of the atom at its site's listed position, with a row for each direction of the field. An element's sites are numbered in the structure's order.", "The listed frequencies are harmonic, at Γ and transverse, with each degenerate set given once. Stability away from Γ wasn't calculated.", "The remaining notes are on the crystal's structure and ground state.", "In our tests on oxides of divalent Mn or Ni, the gap in r²SCAN with a U was mostly too narrow, by up to 1.8 eV.", "r²SCAN+U can choose the wrong magnetic order, or give one to a crystal that really has none."], "caution": "Some of these results are doubtful; see the notes after them.", "structure": {"cell": {"a": 5.541, "c": 7.948}, "sites": [["Sr", "4d", 0, 0.5, 0.25], ["Ni", "2a", 0, 0, 0], ["Mo", "2b", 0, 0, 0.5], ["O", "4e", 0, 0, 0.2589], ["O", "8h", 0.2228, 0.2949, 0]], "relaxed_in": "r²SCAN+U (U = 2.4 eV on Ni and 2.7 eV on Mo)", "starting_structure": "a measured one from the Crystallography Open Database"}, "values": {"static_permittivity": 22.6, "electronic_permittivity": 5.38, "ionic_permittivity": 17.2, "refractive_index": 2.32, "principal_refractive_indices": [2.317, 2.319, 2.319], "birefringence": 0.002, "reflectance_below_the_gap": 0.158, "electronic_polarisability_Å3_per_formula_unit": 17.1, "static_permittivity_tensor": [[24.0, 0, 0], [0, 24.0, 0], [0, 0, 19.6]], "electronic_permittivity_tensor": [[5.38, 0, 0], [0, 5.38, 0], [0, 0, 5.37]], "born_charges_e": [{"site": "Sr", "mean": 2.6, "tensor": [[2.54, -0.08, 0], [0.08, 2.54, 0], [0, 0, 2.72]]}, {"site": "Ni", "mean": 2.69, "tensor": [[2.7, 0.18, 0], [-0.18, 2.7, 0], [0, 0, 2.67]]}, {"site": "Mo", "mean": 7.53, "tensor": [[7.56, -0.05, 0], [0.05, 7.56, 0], [0, 0, 7.46]]}, {"site": "O1", "mean": -2.55, "tensor": [[-1.7, -0.05, 0], [0.05, -1.7, 0], [0, 0, -4.24]]}, {"site": "O2", "mean": -2.58, "tensor": [[-3.43, -1.2, 0], [-1.27, -2.54, 0], [0, 0, -1.77]]}], "infrared_active_frequencies_cm-1": [131, 161, 241, 258, 265, 338, 339, 602, 604], "permittivity_that_each_adds": [5.72, 1.26, 1.75, 1.19, 1.04, 2.58, 1.69, 1.35, 0.61], "other_optical_frequencies_cm-1": [24, 137, 143, 187, 280, 428, 428, 578, 581, 812], "highest_polar_longitudinal_frequency_cm-1": 752}, "ground_state": {"method": "r²SCAN+U", "program": "dft", "energy_above_hull_meV_per_atom": 0, "magnetic_order": "antiferromagnetic"}, "notes_on_the_results": {"notes": ["Perturbation theory here doesn't take r²SCAN+U with spin, so the crystal was relaxed again in PBEsol+U, with a U of 4.38 eV on Mo and 6.2 eV on Ni. These results are for that crystal, and the structure that is given is the one from which it began. The new cell is 1.1% smaller, and its gap on the k-mesh is 2.53 eV.", "Of the 17.2 that the ions add to the mean permittivity, 5.72 comes from the vibration at 131 cm⁻¹ (kinetic energy 58% Sr, 21% O and 12% Mo), 2.58 from that at 338 cm⁻¹ (54% Mo and 42% O) and 1.75 from that at 241 cm⁻¹ (70% O and 29% Ni). The polar vibrations' mean frequency, weighted by what each adds and taken over inverse squares, is 188 cm⁻¹.", "The lowest optical vibration's kinetic energy is 90% O, and the highest one's 100% O.", "The lowest vibration at Γ, at 24 cm⁻¹, is too near zero to tell whether the crystal would distort.", "The structure's symmetry forbids piezoelectricity."]}, "run_times": {"this_property": ["PBEsol+U single point (20 atoms, 32 k-points, spin-polarised): 21 s on 4 vCPUs (AMD EPYC).", "PBEsol+U single point (20 atoms, 168 k-points, spin-polarised): 45 s on 16 vCPUs (AMD EPYC).", "PBEsol+U relaxation (20 atoms, 32 k-points, spin-polarised, 9 steps): 70 s on 16 vCPUs (AMD EPYC).", "PBEsol+U single point with band energies, 2 runs (20 atoms, 168 k-points, spin-polarised): 33 s (bands at 21 k-points) and 51 s (bands at 133 k-points) on 16 vCPUs (AMD EPYC).", "PBEsol+U DFPT Γ-point phonons, permittivity and Born charges with their ground state (20 atoms, 75 k-points, 144-point k-mesh for the field's response in a reduced basis, spin-polarised): 28 min on 16 vCPUs (AMD EPYC).", "Together these used 8.3 vCPU-hours."]}}